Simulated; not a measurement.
{"formula": "Fr4Be3O5", "space_group": "C2/c", "property": "relaxed structure and formation energy", "method": {"name": "r²SCAN", "program": "dft", "known_error": "On oxides and halides in our tests, it missed measured formation enthalpies by 0.07 eV per atom and volumes by 1% on average."}, "notes": ["A learned potential took the relaxation's first steps, and DFT finished it. No distortion of lower symmetry was looked for, except any that an order of spins or orbitals brings, so the crystal may be unstable against one.", "The values with spin–orbit coupling rest on a further run, with no atom moved. All the others leave it out.", "The hull is built from a list of measured and predicted phases of these elements, in the same method. Most of those were relaxed by a learned potential and then loosely by DFT, which in a few left the potential's cell as it was.", "A label such as Fr1 counts that element's sites, in the structure's order.", "The formation energy is relative to bcc Fr (a calculated form, as the solid has never been made), hcp Be and O₂ molecules.", "Our list of phases has no other structure of this formula, so none was compared.", "Nearly all the compounds of Fr from which the hull is built are copies of like elements' compounds, so a missing competing phase is likelier than usual.", "Francium has no stable isotope, so this crystal is radioactive.", "The gap in r²SCAN is typically 20 to 30% too narrow, by our tests."], "structure": {"cell": {"a": 11.794, "b": 7.419, "c": 12.256, "beta": 117.19}, "sites": [["Fr", "8f", 0.1591, 0.1031, 0.0683], ["Fr", "8f", 0.1663, 0.394, 0.5951], ["Be", "4e", 0, 0.0293, 0.25], ["Be", "4e", 0, 0.3205, 0.25], ["Be", "4e", 0, 0.7382, 0.25], ["O", "4e", 0, 0.5298, 0.25], ["O", "8f", 0.0541, 0.1859, 0.362], ["O", "8f", 0.1019, 0.1296, 0.7456]], "relaxed_in": "r²SCAN", "before_relaxation": {"source": "a guess, made by putting other elements into another crystal's structure, with its cell estimated from like compounds, by learned potentials and a fit to DFT's volumes", "space_group": "C2/c", "cell": {"a": 11.731, "b": 7.468, "c": 12.221, "beta": 117.91}, "sites": [["Fr", "8f", 0.1628, 0.0978, 0.0711], ["Fr", "8f", 0.1658, 0.3977, 0.5947], ["Be", "4e", 0, 0.0266, 0.25], ["Be", "4e", 0, 0.3176, 0.25], ["Be", "4e", 0, 0.7364, 0.25], ["O", "4e", 0, 0.5274, 0.25], ["O", "8f", 0.055, 0.1835, 0.3654], ["O", "8f", 0.1062, 0.1321, 0.7487]]}}, "values": {"formation_energy_eV_per_atom": -2.047, "energy_above_hull_meV_per_atom": 18, "band_gap_eV": 3.19, "gap_is_direct": false, "least_direct_gap_eV": 3.25, "density_g_per_cm3": 6.96, "volume_Å3_per_atom": 19.87, "magnetic_order": "none", "formation_energy_with_spin_orbit_eV_per_atom": -2.053, "band_gap_with_spin_orbit_eV": 3.19, "least_direct_gap_with_spin_orbit_eV": 3.25, "dimensions_of_bonding": 3, "is_polar": false, "nearest_neighbours_Å": {"Be–O": 1.55, "Fr–O": 2.97}, "neighbours": {"Fr1": "7 O at 3.07 to 3.70 Å and 4 Be at 3.55 to 3.73 Å [3 more O at 4.35 to 4.41 Å]", "Fr2": "5 O at 2.97 to 3.34 Å [1 more O at 3.90 Å]", "Be1": "4 O (2 at 1.69 and 2 at 1.70 Å) [BeO₄ tetrahedron, angles 92 to 120°]", "Be2 and Be3": "3 O at 1.55 to 1.58 Å [distorted BeO₃ trigonal plane]", "O1": "2 Be at 1.55 Å (180° apart) and 4 Fr (2 at 3.34 and 2 at 3.64 Å)", "O2 and O3": "2 Be at 1.57 to 1.70 Å (82 to 83° apart) and 4 Fr at 2.97 to 3.35 Å"}, "shortest_distances_of_other_pairs_Å": {"Be–Be": 2.16, "Fr–Be": 3.44, "Fr–Fr": 3.67}, "lowest_mixture_of_other_formulas": [{"formula": "Fr2BeO2", "space_group": "P2_1/c", "share_of_atoms": 0.833, "formation_energy_eV_per_atom": -1.882, "structure_is_by_analogy": true}, {"formula": "BeO", "space_group": "P6_3mc", "share_of_atoms": 0.167, "formation_energy_eV_per_atom": -2.978, "structure_is_from": "the Materials Project"}], "energy_above_that_mixture_meV_per_atom": 18}, "notes_on_the_results": {"notes": ["Through its 4 O, Be1 shares edges with 2 Be. Through their 3 O, Be2 and Be3 each share an edge with 1 Be, and a corner with 1 Be (Be–O–Be 180°). That count leaves out Fr.", "The relaxed crystal is itself among the listed phases, one built by analogy with a form of K₄Be₃O₅.", "No moments survive from a start with parallel spins.", "The band gap is indirect, from a point near k = (0.5, 0, −0.67) to Γ. The least direct gap lies at Γ. Here k is in the reciprocal axes of the conventional cell."]}, "run_times": {"relaxation_and_ground_state": ["The learned potential PET-MAD, first guess at the structure, which DFT may not use (24 atoms): 11 s on 4 vCPUs (Intel Xeon).", "r²SCAN single point, 2 runs (24 atoms): 22 s (96 k-points) and 33 s (24 k-points, spin-polarised) on 16 vCPUs (Intel Xeon).", "r²SCAN single point (24 atoms, 15 k-points): 32 s on 4 vCPUs (Intel Xeon).", "r²SCAN relaxation (24 atoms, 24 k-points, 9 steps): 77 s on 16 vCPUs (Intel Xeon).", "r²SCAN single point with band energies, 3 runs (24 atoms, 24 k-points): from 16 s (bands at 15 k-points) to 25 s (bands at 61 k-points) on 16 vCPUs (Intel Xeon), summing to 57 s.", "r²SCAN+SOC single point with band energies (24 atoms, 15 k-points, bands at 12 k-points): 2.4 min on 16 vCPUs (Intel Xeon).", "Together these used 92 vCPU-minutes."]}}